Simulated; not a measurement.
{"formula": "BaIr4In2Sn4", "space_group": "I-42m", "property": "spin–orbit splittings at the band edges", "method": {"name": "r²SCAN with spin–orbit coupling", "program": "dft", "known_error": "In our tests on 11 semiconductors with no atom heavier than tellurium, r²SCAN's split-off energies were typically 5% under the measured ones (in Carrier and Wei, arXiv:cond-mat/0403409), while its gaps are usually too narrow, and its spin splittings have had only one test against measurement (Sakano et al., arXiv:1205.3005)."}, "notes": ["The bands, and so the gap, were made self-consistent with spin–orbit coupling, with no atom moved.", "The remaining notes are on the crystal's structure and ground state.", "In an intermetallic compound, boride, carbide or silicide of a transition metal, the gap in r²SCAN can be too wide as well as too narrow.", "With spin–orbit coupling a gap in r²SCAN is usually too narrow, so it needn't be nearer the real one than the gap without."], "structure": {"cell": {"a": 7.13, "c": 9.623}, "sites": [["Ba", "2a", 0, 0, 0], ["Ir", "8i", 0.1635, 0.1635, 0.4125], ["In", "4c", 0, 0.5, 0], ["Sn", "8i", 0.1822, 0.1822, 0.698]], "relaxed_in": "r²SCAN", "starting_structure": "a calculated one, made by putting other elements into a structure from the Materials Project or the Crystallography Open Database and relaxing it with the learned potential PET-OMat"}, "values": {"r²SCAN_gap_without_the_coupling_eV": 0.24, "r²SCAN_gap_with_the_coupling_eV": 0.0}, "ground_state": {"method": "r²SCAN", "program": "dft", "energy_above_hull_meV_per_atom": 0, "magnetic_order": "none"}, "notes_on_the_results": {"notes": ["With the coupling any gap is under 0.05 eV in this functional, so there are no band edges to tell of.", "HSE06 with the coupling keeps a gap, of 0.16 eV.", "The remaining notes are on the crystal's structure and ground state.", "Spin–orbit coupling takes the ground state's density of states at the Fermi level from 0.00 to 0.03 per eV per atom."]}, "run_times": {"this_property": ["r²SCAN+SOC single point with band energies (11 atoms, 75 k-points, with a search for the band edges over many further k-points): 40 s on 16 vCPUs (AMD EPYC)."]}}